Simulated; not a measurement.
{"material": "Si₀.₈₄₃₇₅Ge₀.₁₂₅Sn₀.₀₃₁₂₅/Si on Si(001)", "family": "junctions of silicon, germanium and tin", "design": {"substrate": "Si", "face": "001", "first": "Si0.84375Ge0.125Sn0.03125", "second": "Si"}, "junction": "Si₀.₈₄₃₇₅Ge₀.₁₂₅Sn₀.₀₃₁₂₅/Si on Si(001)", "substrate": "Si", "face": "001", "method": "VASP. Each layer is strained to the substrate's lattice and relaxed in r²SCAN+rVV10. Its band edges are HSE06's, plus the shift that spin–orbit coupling gives the valence edge in r²SCAN. A superlattice of the two, relaxed in r²SCAN, lines them up. An alloy's conduction edge is the centre of its lowest unfolded valley. Its valence edge comes from the centre of its cell's three top levels, split again by the standard three-band formula, with its parents' calculated splitting under this strain and the cell's own strength of spin–orbit coupling.", "check_against_measurements": {"summary": "Against 19 measured junctions on (001), the barrier for holes missed by 0.10 eV on average, which passed narrowly. Most were measured by only one laboratory each, 17 have pure silicon as one side, and only three differ in tin, by up to 10%. The four barriers for electrons all join silicon to alloys with at most 35% germanium, so those in germanium-rich or tin alloys are unchecked, as are junctions of germanium with its tin alloys, the (110) face and the gaps.", "properties": {"barrier for holes": {"bar": "met", "least_change_taken_as_resolved": "0.2 eV"}, "barrier for electrons": {"bar": "missed, with only four measured junctions against the six needed, though those were 0.05 eV off on average", "least_change_taken_as_resolved": "0.2 eV"}}}, "limits": "The atoms are at rest and the interfaces abrupt. Each layer is taken as coherent and uniform, whether or not it could be grown so. This method's gaps are mostly too small, by up to about 0.3 eV in cubic III–V compounds, 0.5 in cubic II–VI ones and 0.9 in ZnO, so it can close a narrow gap that is really open. Against the centre of the top levels in cells of 256 atoms, in r²SCAN without spin–orbit coupling, an alloy's valence edge was mostly within 0.04 eV, but up to 0.12 too low in alloys of very unlike anions, whose highest, partly localised level lay up to 0.18 above it. The small cell also mixes the valleys, so the conduction edge can lie 0.3 eV above the cell's lowest level, and is then uncertain by about 0.1.", "definition": "A barrier is the step in energy that a carrier meets in passing from the first layer into the second, as the mean of the superlattice's two interfaces. For electrons it is the second layer's conduction edge less the first's, and for holes the first layer's valence edge less the second's.", "barriers_eV": {"HSE06": {"electrons": -0.024, "holes": 0.228}, "HSE06 with spin–orbit coupling": {"electrons": -0.024, "holes": 0.253}}, "alignment_as_calculated": "of type II, with electrons in the second layer and holes in the first, whose edges lie 0.87 eV apart, though its smaller barrier is near enough to zero for the method's error to change the type", "first_layer": {"material": "Si0.84375Ge0.125Sn0.03125", "cell": "one special quasirandom structure of 32 atoms", "unstrained_a_by_Vegards_law_A": 5.493, "mean_strain_in_plane_percent": -1.11, "strain_along_growth_axis_percent": 0.72, "mean_tensile_stress_in_plane_GPa": -1.9, "mean_bond_lengths_A": {"Ge–Ge": 2.436, "Si–Ge": 2.383, "Si–Si": 2.348, "Si–Sn": 2.512}, "band_gap_eV": {"HSE06": 0.934, "HSE06 with spin–orbit coupling": 0.894}, "HSE06_valleys_above_conduction_edge_eV": {"Δ": [0.0, 0.0, 0.14], "X": [0.12, 0.1, 0.23], "L": [0.95, 0.95, 0.95, 0.95], "Γ": [2.08]}, "splitting_of_top_two_valence_bands_from_its_parents_under_this_strain_eV": 0.057, "small_cells_own_highest_level_above_the_valence_edge_eV": 0.009, "structure_before_relaxing": {"cell_A": [[7.682, 0.0, 0.0], [0.0, 7.682, 0.0], [0.0, 0.0, 11.102]], "symbols": ["Si", "Si", "Si", "Si", "Si", "Si", "Si", "Si", "Si", "Ge", "Si", "Si", "Si", "Ge", "Si", "Si", "Si", "Si", "Ge", "Si", "Si", "Si", "Si", "Si", "Si", "Ge", "Si", "Sn", "Si", "Si", "Si", "Si"], "positions_A": [[0.0, 0.0, 0.694], [1.92, 0.0, 2.082], [1.92, 1.92, 3.469], [0.0, 1.92, 4.857], [0.0, 0.0, 6.245], [1.92, 0.0, 7.633], [1.92, 1.92, 9.02], [0.0, 1.92, 10.408], [0.0, 3.841, 0.694], [1.92, 3.841, 2.082], [1.92, 5.762, 3.469], [0.0, 5.762, 4.857], [0.0, 3.841, 6.245], [1.92, 3.841, 7.633], [1.92, 5.762, 9.02], [0.0, 5.762, 10.408], [3.841, 0.0, 0.694], [5.762, 0.0, 2.082], [5.762, 1.92, 3.469], [3.841, 1.92, 4.857], [3.841, 0.0, 6.245], [5.762, 0.0, 7.633], [5.762, 1.92, 9.02], [3.841, 1.92, 10.408], [3.841, 3.841, 0.694], [5.762, 3.841, 2.082], [5.762, 5.762, 3.469], [3.841, 5.762, 4.857], [3.841, 3.841, 6.245], [5.762, 3.841, 7.633], [5.762, 5.762, 9.02], [3.841, 5.762, 10.408]]}, "structure_after_relaxing": {"cell_A": [[7.682, 0.0, 0.0], [0.0, 7.682, 0.0], [0.0, 0.0, 11.065]], "symbols": ["Si", "Si", "Si", "Si", "Si", "Si", "Si", "Si", "Si", "Ge", "Si", "Si", "Si", "Ge", "Si", "Si", "Si", "Si", "Ge", "Si", "Si", "Si", "Si", "Si", "Si", "Ge", "Si", "Sn", "Si", "Si", "Si", "Si"], "positions_A": [[0.001, 0.018, 0.665], [1.902, 0.02, 2.049], [1.918, 1.895, 3.483], [0.02, 1.911, 4.866], [0.002, -0.002, 6.236], [1.898, 0.014, 7.642], [1.902, 1.893, 9.032], [-0.003, 1.911, 10.368], [0.005, 3.827, 0.619], [1.903, 3.819, 2.047], [1.808, 5.785, 3.376], [-0.003, 5.773, 4.837], [-0.02, 3.844, 6.205], [1.899, 3.827, 7.64], [1.92, 5.788, 9.007], [-0.0, 5.773, 10.362], [3.841, -0.003, 0.692], [5.781, -0.002, 2.026], [5.761, 1.89, 3.479], [3.819, 1.909, 4.876], [3.837, 0.109, 6.344], [5.782, 0.018, 7.636], [5.782, 1.917, 9.011], [3.845, 1.909, 10.368], [3.836, 3.843, 0.645], [5.779, 3.842, 2.023], [5.876, 5.789, 3.369], [3.846, 5.774, 4.844], [3.862, 3.733, 6.31], [5.783, 3.822, 7.634], [5.762, 5.765, 8.985], [3.841, 5.772, 10.363]]}}, "second_layer": {"material": "Si", "cell": "four atoms", "unstrained_a_by_Vegards_law_A": 5.432, "mean_strain_in_plane_percent": 0.0, "strain_along_growth_axis_percent": 0.0, "mean_tensile_stress_in_plane_GPa": 0.0, "mean_bond_lengths_A": {"Si–Si": 2.352}, "band_gap_eV": {"HSE06": 1.138, "HSE06 with spin–orbit coupling": 1.123}, "HSE06_valleys_above_conduction_edge_eV": {"Δ": [-0.0, -0.0, 0.0], "X": [0.15, 0.15, 0.15], "L": [1.1, 1.1, 1.1, 1.1], "Γ": [2.18]}, "r2SCAN_splitting_of_top_two_valence_bands_eV": 0.0, "structure_before_relaxing": {"cell_A": [[3.841, 0.0, 0.0], [0.0, 3.841, 0.0], [0.0, 0.0, 5.432]], "symbols": ["Si", "Si", "Si", "Si"], "positions_A": [[0.0, 0.0, 0.679], [1.92, 0.0, 2.037], [1.92, 1.92, 3.395], [0.0, 1.92, 4.753]]}, "structure_after_relaxing": {"cell_A": [[3.841, 0.0, 0.0], [0.0, 3.841, 0.0], [0.0, 0.0, 5.432]], "symbols": ["Si", "Si", "Si", "Si"], "positions_A": [[0.0, 0.0, 0.679], [1.92, 0.0, 2.037], [1.92, 1.92, 3.395], [0.0, 1.92, 4.753]]}}, "superlattice_before_relaxing": {"cell_A": [[7.682, 0.0, 0.0], [0.0, 7.682, 0.0], [0.0, 0.0, 32.893]], "symbols": ["Si", "Si", "Si", "Si", "Si", "Si", "Si", "Si", "Si", "Ge", "Si", "Si", "Si", "Ge", "Si", "Si", "Si", "Si", "Ge", "Si", "Si", "Si", "Si", "Si", "Si", "Ge", "Si", "Sn", "Si", "Si", "Si", "Si", "Si", "Si", "Si", "Si", "Si", "Ge", "Si", "Si", "Si", "Si", "Ge", "Si", "Si", "Ge", "Si", "Sn", "Si", "Si", "Si", "Si", "Si", "Si", "Si", "Si", "Si", "Si", "Si", "Si", "Si", "Si", "Si", "Si", "Si", "Si", "Si", "Si", "Si", "Si", "Si", "Si", "Si", "Si", "Si", "Si", "Si", "Si", "Si", "Si", "Si", "Si", "Si", "Si", "Si", "Si", "Si", "Si", "Si", "Si", "Si", "Si", "Si", "Si", "Si", "Si"], "positions_A": [[0.001, 0.018, 0.665], [1.902, 0.02, 2.049], [1.918, 1.895, 3.483], [0.02, 1.911, 4.866], [0.002, 7.68, 6.236], [1.898, 0.014, 7.642], [1.902, 1.893, 9.032], [7.68, 1.911, 10.368], [0.005, 3.827, 0.619], [1.903, 3.819, 2.047], [1.808, 5.785, 3.376], [7.679, 5.773, 4.837], [7.662, 3.844, 6.205], [1.899, 3.827, 7.64], [1.92, 5.788, 9.007], [7.682, 5.773, 10.362], [3.841, 7.679, 0.692], [5.781, 7.68, 2.026], [5.761, 1.89, 3.479], [3.819, 1.909, 4.876], [3.837, 0.109, 6.344], [5.782, 0.018, 7.636], [5.782, 1.917, 9.011], [3.845, 1.909, 10.368], [3.836, 3.843, 0.645], [5.779, 3.842, 2.023], [5.876, 5.789, 3.369], [3.846, 5.774, 4.844], [3.862, 3.733, 6.31], [5.783, 3.822, 7.634], [5.762, 5.765, 8.985], [3.841, 5.772, 10.363], [0.001, 0.018, 11.73], [1.902, 0.02, 13.114], [1.918, 1.895, 14.548], [0.02, 1.911, 15.931], [0.005, 3.827, 11.684], [1.903, 3.819, 13.112], [1.808, 5.785, 14.441], [7.679, 5.773, 15.901], [3.841, 7.679, 11.756], [5.781, 7.68, 13.091], [5.761, 1.89, 14.544], [3.819, 1.909, 15.941], [3.836, 3.843, 11.709], [5.779, 3.842, 13.088], [5.876, 5.789, 14.433], [3.846, 5.774, 15.909], [0.0, 0.0, 17.276], [1.92, 0.0, 18.634], [1.92, 1.92, 19.992], [0.0, 1.92, 21.35], [0.0, 0.0, 22.708], [1.92, 0.0, 24.066], [1.92, 1.92, 25.424], [0.0, 1.92, 26.782], [0.0, 0.0, 28.14], [1.92, 0.0, 29.498], [1.92, 1.92, 30.856], [0.0, 1.92, 32.214], [0.0, 3.841, 17.276], [1.92, 3.841, 18.634], [1.92, 5.762, 19.992], [0.0, 5.762, 21.35], [0.0, 3.841, 22.708], [1.92, 3.841, 24.066], [1.92, 5.762, 25.424], [0.0, 5.762, 26.782], [0.0, 3.841, 28.14], [1.92, 3.841, 29.498], [1.92, 5.762, 30.856], [0.0, 5.762, 32.214], [3.841, 0.0, 17.276], [5.762, 0.0, 18.634], [5.762, 1.92, 19.992], [3.841, 1.92, 21.35], [3.841, 0.0, 22.708], [5.762, 0.0, 24.066], [5.762, 1.92, 25.424], [3.841, 1.92, 26.782], [3.841, 0.0, 28.14], [5.762, 0.0, 29.498], [5.762, 1.92, 30.856], [3.841, 1.92, 32.214], [3.841, 3.841, 17.276], [5.762, 3.841, 18.634], [5.762, 5.762, 19.992], [3.841, 5.762, 21.35], [3.841, 3.841, 22.708], [5.762, 3.841, 24.066], [5.762, 5.762, 25.424], [3.841, 5.762, 26.782], [3.841, 3.841, 28.14], [5.762, 3.841, 29.498], [5.762, 5.762, 30.856], [3.841, 5.762, 32.214]]}, "superlattice_after_relaxing": {"cell_A": [[7.682, 0.0, 0.0], [0.0, 7.682, 0.0], [0.0, 0.0, 32.893]], "symbols": ["Si", "Si", "Si", "Si", "Si", "Si", "Si", "Si", "Si", "Ge", "Si", "Si", "Si", "Ge", "Si", "Si", "Si", "Si", "Ge", "Si", "Si", "Si", "Si", "Si", "Si", "Ge", "Si", "Sn", "Si", "Si", "Si", "Si", "Si", "Si", "Si", "Si", "Si", "Ge", "Si", "Si", "Si", "Si", "Ge", "Si", "Si", "Ge", "Si", "Sn", "Si", "Si", "Si", "Si", "Si", "Si", "Si", "Si", "Si", "Si", "Si", "Si", "Si", "Si", "Si", "Si", "Si", "Si", "Si", "Si", "Si", "Si", "Si", "Si", "Si", "Si", "Si", "Si", "Si", "Si", "Si", "Si", "Si", "Si", "Si", "Si", "Si", "Si", "Si", "Si", "Si", "Si", "Si", "Si", "Si", "Si", "Si", "Si"], "positions_A": [[0.009, 0.032, 0.656], [1.896, 0.025, 2.057], [1.916, 1.894, 3.492], [0.018, 1.91, 4.87], [0.002, 7.679, 6.234], [1.899, 0.013, 7.634], [1.903, 1.893, 9.02], [7.678, 1.91, 10.352], [0.007, 3.812, 0.615], [1.896, 3.811, 2.053], [1.8, 5.784, 3.373], [7.678, 5.773, 4.836], [7.66, 3.844, 6.202], [1.9, 3.829, 7.631], [1.92, 5.789, 8.998], [7.681, 5.774, 10.349], [3.833, 7.68, 0.707], [5.787, 7.684, 2.019], [5.762, 1.886, 3.481], [3.82, 1.907, 4.876], [3.837, 0.105, 6.337], [5.78, 0.016, 7.628], [5.781, 1.916, 8.998], [3.846, 1.909, 10.354], [3.835, 3.843, 0.666], [5.785, 3.837, 2.026], [5.884, 5.791, 3.36], [3.847, 5.774, 4.829], [3.863, 3.737, 6.301], [5.781, 3.823, 7.625], [5.762, 5.765, 8.975], [3.842, 5.773, 10.349], [-0.002, 0.018, 11.715], [1.903, 0.019, 13.089], [1.919, 1.893, 14.518], [0.026, 1.913, 15.901], [0.005, 3.826, 11.666], [1.904, 3.819, 13.089], [1.811, 5.786, 14.414], [7.685, 5.77, 15.873], [3.844, 7.678, 11.74], [5.779, 7.679, 13.079], [5.76, 1.895, 14.526], [3.813, 1.911, 15.915], [3.836, 3.844, 11.69], [5.778, 3.843, 13.066], [5.874, 5.784, 14.418], [3.841, 5.77, 15.893], [0.005, -0.001, 17.261], [1.893, 0.017, 18.672], [1.886, 1.923, 20.038], [-0.001, 1.923, 21.416], [-0.001, -0.012, 22.734], [1.925, -0.004, 24.077], [1.921, 1.922, 25.429], [-0.001, 1.922, 26.786], [-0.001, 0.0, 28.14], [1.926, -0.002, 29.486], [1.935, 1.916, 30.838], [0.003, 1.913, 32.159], [0.006, 3.843, 17.245], [1.894, 3.824, 18.66], [1.918, 5.759, 20.001], [-0.003, 5.76, 21.358], [-0.001, 3.854, 22.736], [1.925, 3.846, 24.077], [1.924, 5.761, 25.435], [-0.0, 5.76, 26.787], [-0.001, 3.841, 28.147], [1.926, 3.844, 29.497], [1.922, 5.767, 30.85], [0.008, 5.771, 32.212], [3.836, 0.113, 17.381], [5.788, 0.023, 18.661], [5.796, 1.924, 20.036], [3.841, 1.922, 21.354], [3.842, -0.0, 22.711], [5.757, -0.004, 24.078], [5.761, 1.922, 25.429], [3.842, 1.922, 26.785], [3.842, -0.002, 28.134], [5.757, -0.004, 29.492], [5.748, 1.915, 30.843], [3.839, 1.912, 32.222], [3.835, 3.728, 17.362], [5.788, 3.818, 18.648], [5.764, 5.759, 19.987], [3.844, 5.76, 21.351], [3.842, 3.842, 22.713], [5.757, 3.846, 24.078], [5.758, 5.761, 25.435], [3.842, 5.761, 26.787], [3.843, 3.844, 28.141], [5.757, 3.846, 29.503], [5.76, 5.768, 30.864], [3.833, 5.77, 32.22]]}, "run_times": ["r²SCAN+rVV10 relaxation of a strained layer in VASP, 2 runs (4 to 32 atoms): 43 to 1,118 s each on 16 vCPUs (AMD EPYC).", "r²SCAN and HSE06 levels of a strained layer in VASP, 2 runs (4 to 32 atoms): 32 to 554 s each on 16 vCPUs (AMD EPYC, Intel Xeon).", "r²SCAN levels of a strained layer, without and with spin–orbit coupling, in VASP, 2 runs (4 to 32 atoms): 29 to 373 s each on 16 vCPUs (AMD EPYC, Intel Xeon).", "r²SCAN relaxation of the superlattice in VASP (96 atoms): 445 s on 60 vCPUs (AMD EPYC)."]}